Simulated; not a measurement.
{"formula": "C6H6OS4", "space_group": "Cc", "property": "effective masses", "method": {"name": "r²SCAN+rVV10 without spin–orbit coupling or phonons, as the bare bands' conductivity masses, averaged over each edge's carriers at 300 K", "program": "The DFT code and BoltzTraP2 26.3.1"}, "notes": ["A carrier's mass is the harmonic mean over directions.", "The distance to the next band is the least at one k-point, among the states within 0.1 eV of the edge.", "Values are capped at 50 mₑ. A heavier mass is only rough, and the interpolation's noise can make it far too light.", "Coordinates of k are in the reciprocal axes of the conventional cell.", "The remaining notes are on the crystal's structure and ground state.", "In a crystal of molecules, the gap in r²SCAN+rVV10 was typically 35 to 45% narrower than by G₀W₀ in our tests."], "values": {"electron_mass_mₑ": 4.0, "electron_masses_by_direction_mₑ": {"along b": 1.6, "at 6° from a": 11, "at 6° from the normal to the ab plane": "over 50"}, "electron_density_of_states_mass_mₑ": 5.4, "effective_density_of_conduction_states_at_300_K_per_cm3": 3.1e+20, "conduction_bottom_at": "zone-boundary point k = (1, 0, 0)", "distance_to_the_next_conduction_band_eV": 0.0, "hole_mass_mₑ": 3.5, "hole_masses_by_direction_mₑ": {"along b": 1.5, "along c": 5.5, "normal to the bc plane": "over 50"}, "hole_density_of_states_mass_mₑ": 5.3, "effective_density_of_valence_states_at_300_K_per_cm3": 3.1e+20, "valence_top_at": "zone-boundary point k = (0.5, 0.5, 0)", "distance_to_the_next_valence_band_eV": 0.0}, "structure": {"cell": {"a": 16.194, "b": 4.308, "c": 12.944, "beta": 108.88}, "sites": [["C", "4a", 0, 0.0837, 0], ["C", "4a", 0.1338, 0.2099, 0.6383], ["C", "4a", 0.1568, 0.1637, 0.5476], ["C", "4a", 0.295, 0.1943, 0.8084], ["C", "4a", 0.3366, 0.0897, 0.6368], ["C", "4a", 0.3615, 0.2351, 0.7496], ["H", "4a", 0.2779, 0.0488, 0.3126], ["H", "4a", 0.3143, 0.1494, 0.1369], ["H", "4a", 0.3212, 0.2815, 0.8919], ["H", "4a", 0.3779, 0.4804, 0.7468], ["H", "4a", 0.3919, 0.0889, 0.6061], ["H", "4a", 0.4212, 0.1187, 0.8001], ["O", "4a", 0.4308, 0.2888, 0.4557], ["S", "4a", 0.0326, 0.0634, 0.6354], ["S", "4a", 0.0827, 0.0345, 0.9396], ["S", "4a", 0.1934, 0.4122, 0.7555], ["S", "4a", 0.253, 0.2881, 0.5276]], "relaxed_in": "r²SCAN+rVV10", "starting_structure": "a measured one from the Crystallography Open Database"}, "ground_state": {"method": "r²SCAN+rVV10", "program": "dft", "energy_above_hull_meV_per_atom": 189, "magnetic_order": "none"}, "notes_on_the_results": {"notes": ["Electrons, whose edge lies at the zone-boundary point k = (1, 0, 0): 1.58 mₑ along b, 10.7 at 6° from a and 60 at 6° from the normal to the ab plane, with a harmonic mean of 4.04. Their density-of-states mass, with all bands and valleys, is 5.39 mₑ. At the edge's own wavevector, the next band lies 0.03 eV higher. Among the states within 0.1 eV of the edge, that vertical distance falls to zero.", "Holes, whose edge lies at the zone-boundary point k = (0.5, 0.5, 0): 1.52 mₑ along b, 5.50 along c and 120 normal to the bc plane, with a harmonic mean of 3.54. Their density-of-states mass, with all bands and valleys, is 5.30 mₑ. At the edge's own wavevector, the next band lies 0.12 eV lower. Among the states within 0.1 eV of the edge, that vertical distance falls to zero.", "The remaining notes are on the crystal's structure and ground state.", "Its volume ends 6% smaller than in the measured structure from which it began. The calculation leaves out thermal and zero-point expansion."], "on_the_method": {"known_error": "We have no test on crystals of molecules or on bands as narrow as its electrons' and holes', whose masses depend strongly on the functional, and whose real carriers often hop as small polarons."}}, "run_times": {"this_property": ["r²SCAN+rVV10 single point with band energies, 5 runs (34 atoms, 36 k-points): from 21 s (bands at 39 k-points) to 40 s (bands at 320 k-points) on 16 vCPUs, summing to 2.6 min.", "BoltzTraP2, band interpolation and Boltzmann transport (34 atoms, 6 bands, 310 irreducible k-points): 5 s on 4 vCPUs (Intel Xeon).", "Together these used 42 vCPU-minutes."]}}